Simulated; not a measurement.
{"formula": "Rb3CrF6", "space_group": "Fm-3m", "property": "effective masses", "method": {"name": "r²SCAN+U without spin–orbit coupling or phonons, as the bare bands' conductivity masses, averaged over each edge's carriers at 300 K", "program": "The DFT code and BoltzTraP2 26.3.1"}, "notes": ["The distance to the next band is the least at one k-point, among the states within 0.1 eV of the edge.", "A density-of-states mass is that of one band with both spins which would hold as many carriers.", "The moments are held in their order, which a real crystal may have lost at 300 K. Another order, even of nearly the same energy, can halve or double a heavy mass.", "These masses can depend strongly on the U, and with the same U two codes differed by a quarter in one of our tests. Real carriers in such a crystal may hop as small polarons, which are left out.", "The remaining notes are on the crystal's structure and ground state.", "In our tests on five chlorides and bromides, the gap in r²SCAN with a U was up to 1.5 eV too narrow. We have tested no fluoride, whose gap may be several eV too narrow.", "r²SCAN+U can choose the wrong magnetic order, or give one to a crystal that really has none."], "caution": "Some of these results are doubtful; see the notes after them.", "values": {"electron_mass_mₑ": 4.9, "electron_density_of_states_mass_mₑ": 6.3, "effective_density_of_conduction_states_at_300_K_per_cm3": 3.9e+20, "conduction_bottom_at": "X", "distance_to_the_next_conduction_band_of_its_spin_eV": 0.0, "distance_to_the_conduction_bottom_of_the_other_spin_eV": 0.56, "hole_mass_mₑ": 41, "hole_density_of_states_mass_mₑ": 32, "effective_density_of_valence_states_at_300_K_per_cm3": 4.6e+21, "valence_top_at": "X", "distance_to_the_next_valence_band_of_its_spin_eV": 0.0, "distance_to_the_valence_top_of_the_other_spin_eV": 2.41}, "structure": {"cell": {"a": 9.035}, "sites": [["Rb", "4a", 0, 0, 0], ["Rb", "8c", 0.25, 0.25, 0.25], ["Cr", "4b", 0.5, 0.5, 0.5], ["F", "24e", 0.2884, 0, 0]], "relaxed_in": "r²SCAN+U (U = 1 eV on Cr)", "starting_structure": "a calculated one from the Materials Cloud three-dimensional crystals database, as copied in the data set Massive Atomic Diversity"}, "ground_state": {"method": "r²SCAN+U", "program": "dft", "energy_above_hull_meV_per_atom": 13, "magnetic_order": "ferromagnetic", "kind_of_order_is_decided_in_this_method": false}, "notes_on_the_results": {"notes": ["Two bands of one spin meet at the valence top.", "The remaining notes are on the crystal's structure and ground state.", "The crystal lies 13 meV per atom above another structure of this formula, one built by analogy with a form of Na₃CrF₆, in space group P2_1/c.", "The magnetic order is undecided, since the lowest states are too close to rank with confidence."], "on_the_method": {"known_error": "We have no test on magnets or on bands as narrow as its electrons' and holes', whose masses depend strongly on the functional and the U, and whose real carriers often hop as small polarons."}}, "run_times": {"this_property": ["r²SCAN+U single point with band energies, 3 runs (10 atoms, 6×6×6 k-mesh, spin-polarised): from 8 s (bands at 1 k-point) to 11 s (bands at 8 k-points) on 4 vCPUs (AMD EPYC), summing to 30 s.", "r²SCAN+U single point with band energies, 3 runs (10 atoms, 6×6×6 k-mesh, spin-polarised): from 12 s (bands at 108 k-points) to 24 s (bands at 320 k-points) on 16 vCPUs (AMD EPYC), summing to 60 s.", "BoltzTraP2, band interpolation and Boltzmann transport (10 atoms, 6 bands, 112 irreducible k-points): 7 s on 4 vCPUs (AMD EPYC).", "Together these used 18 vCPU-minutes."]}}